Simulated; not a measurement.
{"formula": "Cs2LiNp2S6", "space_group": "C2/m", "property": "orbital make-up of the electronic states", "method": {"name": "r²SCAN+rVV10, with Löwdin's projections of the states", "program": "our DFT code", "known_error": "In our tests on 61 crystals, our DFT code and VASP agreed within 0.05 eV on a centre and 1 point on a share nine times in ten, but another choice of orbitals often changes a share by 10 to 60% of itself, and typically moves a centre by 0.1 eV, or by 0.3 for an early metal's d and 0.7 for a metal's p."}, "notes": ["Our DFT code projects the states on free atoms' orbitals, made orthogonal by Löwdin's method, and our own script averages over energy, so counts and shares are approximate.", "The remaining notes are on the crystal's structure and ground state.", "A partly filled 5f shell has several states in r²SCAN, and a calculation can end in one that is up to 0.1 eV per atom above the lowest, with another gap and another ranking of the magnetic orders.", "The ground state's moments on neptunium are the spins alone, without the orbital moments that spin–orbit coupling brings. The real moments on neptunium, and their order, may be quite different, or they may vanish.", "r²SCAN puts the filled 5f levels of neptunium too high and the empty ones too low, so the real gap may be much wider than r²SCAN's.", "r²SCAN+rVV10 can choose the wrong magnetic order, or give one to a crystal that really has none."], "caution": "The crystal's structure or ground state is in some doubt; see the notes after the results.", "structure": {"cell": {"a": 6.948, "b": 11.816, "c": 8.337, "beta": 104.58}, "sites": [["Cs", "4g", 0, 0.1611, 0], ["Li", "2c", 0, 0, 0.5], ["Np", "4h", 0, 0.3326, 0.5], ["S", "4i", 0.298, 0, 0.3254], ["S", "8j", 0.2268, 0.1744, 0.6754]], "relaxed_in": "r²SCAN+rVV10", "starting_structure": "a calculated one from the Alexandria database"}, "values": {"filled_shells": null, "shares_of_the_band_edges_percent": null}, "ground_state": {"method": "r²SCAN+rVV10", "program": "our DFT code", "energy_above_hull_meV_per_atom": 71, "magnetic_order": "ferromagnetic", "kind_of_order_is_decided_in_this_method": false}, "notes_on_the_results": {"notes": ["A run for this analysis departs from the ground state's: the gap between the same k-points is 0.23 eV in place of 0.46. So one of the two isn't converged, or they are in different states. For that reason its figures, which follow, don't count as the crystal's values. Filled states per atom, of the shells that this analysis covers, with their centre, and in brackets their mean energies around the 10% and the 90% mark: Cs 5p, 6.0 electrons at −8.48 eV (−9.00 to −8.15); Np 6d, 2.4 electrons at −4.35 eV (−12.04 to −1.82); Np 5f, 3.7 electrons at −1.11 eV (−2.23 to −0.27); S 3p, 4.6 electrons at −2.14 eV (−3.28 to −1.21). Energies are from the valence-band top, and states are counted down to −12 eV, or −17 for Cs 5p, Np 6d and S 3p. A shell may have gaps between its marks, and a little weight in a distant band can pull either one far out. The d shell of Np is wide enough to take in part of its neighbours' states, so its count can be too high. The highest energy at which Cs 5p holds most of the states is −8.08 eV, and the next band begins 4.30 eV above that. In reality the 5f states of Np are much changed by spin–orbit coupling and by correlation, which are left out, so their figures are only a rough guide.", "A run for this analysis departs from the ground state's: the gap between the same k-points is 0.23 eV in place of 0.46. So one of the two isn't converged, or they are in different states. For that reason its figures, which follow, don't count as the crystal's values. States within 0.3 eV of the valence-band top: 79% Np 5f, 15% S 3p, 3% Np 6d and 3% in other orbitals. The highest filled state itself is 81% Np 5f, 13% S 3p, 3% Np 6d and 3% in other orbitals. The d shell of Np is wide enough to take in part of its neighbours' states, so its share can be too high. States within 0.3 eV of the conduction-band bottom: 84% Np 5f, 11% S 3p and 3% Np 6d. The lowest empty state itself is 85% Np 5f, 9% S 3p, 1% Np 6d and 4% in other orbitals. The analysis covers only Np 6d, Np 5f and S 3p, so any other shell, such as the s of Cs, Li and Np, counts among the other orbitals, however large its part. The other spin's edge lies 1.02 eV below the top and 1.15 eV above the bottom. The top and the bottom have the same spin. In reality the 5f states of Np are much changed by spin–orbit coupling and by correlation, which are left out, so their figures are only a rough guide.", "The remaining notes are on the crystal's structure and ground state.", "The magnetic order is undecided, since an order that lay near or below parallel spins in rougher runs has no final run on this structure."]}, "run_times": {"this_property": ["Our DFT code, r²SCAN+rVV10 single point with density of states, 2 runs (22 atoms, 280-point k-mesh for the density of states, spin-polarised): 9.8 min (120 k-points) and 10 min (60 k-points) on 16 vCPUs (Intel Xeon)."]}}